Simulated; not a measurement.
{"formula": "HfZrRhPd", "space_group": "F-43m", "property": "optical response and colour of a metal", "method": {"name": "r²SCAN", "program": "dft", "known_error": "In our tests on 21 metals, its reflectance near 633 nm missed the measured one by 4 percentage points in the median, but by 19 to 28 in copper, TiN and AuAl₂, and in an earlier test by 38 in VN."}, "notes": ["The spectrum is that of independent particles, without local fields or spin–orbit coupling. The free electrons' damping isn't calculated, but taken as 0.1 eV. The transitions between bands are smeared by 0.1 eV, and their lifetimes, which would smooth peaks and dips, are left out.", "A reflectance is a flat surface's at normal incidence, and the colour is that of its mirror reflection in daylight. They and ε are means over polarisations. The film is free-standing and has that mean ε, and the sunlight is AM1.5G. The sphere is far smaller than the wavelength, and a value for a range is a mean over photon energy. The dip is the lowest clear local minimum from 390 to 750 nm, and its place is only rough.", "The lowest plasmon is taken as the first energy at which ε₁ rises through zero with an ε₂ under 2, or under 5 if that zero is sharp. The strongest peak of energy loss can lie far higher. Over 8 eV ε₁ often grazes zero, so the plasmon can be many eV wide, and another zero could have counted. Its energy hasn't been tested against measurement."], "values": {"unscreened_plasma_energy_of_free_electrons_eV": 5.95, "lowest_plasmon_eV": 11.64, "interband_onset_eV": null, "reflectance_percent": {"450 nm": 25, "550 nm": 48, "633 nm": 66, "650 nm": 70}, "permittivity_at_633_nm": {"ε1": -7.5, "ε2": 6.7}, "dip_in_reflectance": {"wavelength_nm": 460, "reflectance_percent": 24}, "interband_ε2": {"0.5 eV": 104, "0.75 eV": 32, "1 eV": 19, "1.25 eV": 18, "1.5 eV": 18, "2 eV": 6.3, "3 eV": 6.5, "5 eV": 13}, "plasmonic_quality_−ε1/ε2_at_633_nm": 1.1, "colour_CIELAB": {"L*": 75, "a*": 7, "b*": 29, "C*": 30}, "sunlight_absorbed_by_an_opaque_piece_percent": 36, "daylight_through_a_10_nm_film_percent": 52, "absorption_of_a_small_sphere_in_water_um2_per_um3": {"400 to 700 nm": 26, "700 to 1350 nm": 4.3}, "mean_interband_ε2_from_800_to_2500_nm": 30}, "structure": {"cell": {"a": 6.591}, "sites": [["Hf", "4a", 0, 0, 0], ["Zr", "4b", 0.5, 0.5, 0.5], ["Rh", "4c", 0.25, 0.25, 0.25], ["Pd", "4d", 0.75, 0.75, 0.75]], "relaxed_in": "r²SCAN", "starting_structure": "a calculated one from the Alexandria database"}, "ground_state": {"method": "r²SCAN", "program": "dft", "energy_above_hull_meV_per_atom": 103, "magnetic_order": "none"}, "notes_on_the_results": {"notes": ["The mean ε₁ first rises through zero at 2.49 eV, but with an ε₂ of 5.1 that is too damped to count as a plasmon. The lowest zero that is sharp, or has little loss, is the plasmon at 11.64 eV.", "Up to 8 eV, the mean ε₂ of the transitions between bands has a local peak of 16 at 4.4 eV. It is already over 1 at 0.3 eV, the lowest energy that is looked at, so no onset is given. A clear window, in which it stays under 1 just above the plasmon, is looked for only where the plasmon lies under 5 eV.", "Between 0.5 and 5 eV, a small sphere of it in water absorbs with its most prominent peak at 2.36 eV, where its cross-section for each volume is 41 μm² per μm³ and ε is −1.9 + 5.7i. The sphere's plasmon needs ε₁ near −3.5 and a small ε₂."]}, "run_times": {"this_property": ["r²SCAN single point with independent-particle optics (4 atoms, 1,024 k-points, 80 bands, k·p interpolation between the k-points): 39 s on 4 vCPUs (Intel Xeon)."]}}